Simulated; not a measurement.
{"formula": "PuH2CP2O6", "space_group": "C2/m", "property": "relaxed structure and formation energy", "method": {"name": "r²SCAN", "program": "dft", "known_error": "On compounds of Pa to Cm in our tests, with or without rVV10, it missed over 50 measured formation enthalpies by 0.07 to 0.08 eV per atom and 147 volumes by 2.2% on average."}, "notes": ["A learned potential took the relaxation's first steps, and DFT finished it. No distortion of lower symmetry was looked for, except any that an order of spins or orbitals brings, so the crystal may be unstable against one.", "The values with spin–orbit coupling rest on a further run, with no atom moved and the spins started along c. All the others leave it out. With Pa to Cm we haven't tested the coupling's effect on the formation energy against measurement, and it can differ much between functionals and between programs.", "The hull is built from a list of measured and predicted phases of these elements, in the same method. Most of those were relaxed by a learned potential and then loosely by DFT, which in a few left the potential's cell as it was.", "In our tests the cohesive energies of Th to Cm missed by up to 1 eV per atom.", "The density takes Pu's mass number as 244.", "An organic compound can lie far above the hull and still keep, since its bonds change only over high barriers.", "A label such as H1 counts that element's sites, in the structure's order.", "Another structure of this formula may hold other molecules, as an isomer does, and then isn't a form of the same compound.", "A partly filled 5f shell has several states in r²SCAN, and a calculation can end in one that is up to 0.1 eV per atom above the lowest, with another gap and another ranking of the magnetic orders.", "The moments on plutonium are the spins alone, without the orbital moment, which opposes the spin and is usually as large or larger. The real moments on plutonium, and their order, may be quite different, or they may vanish.", "Plutonium has no stable isotope, so this crystal is radioactive.", "r²SCAN can choose the wrong magnetic order, or give one to a crystal that really has none."], "caution": "Some of these results are doubtful; see the notes after them.", "values": {"formation_energy_eV_per_atom": -2.058, "energy_above_hull_meV_per_atom": 67, "cohesive_energy_eV_per_atom": 5.34, "band_gap_eV": 1.46, "gap_is_direct": false, "least_direct_gap_eV": 1.52, "density_g_per_cm3": 4.92, "volume_Å3_per_atom": 11.69, "magnetic_order": "ferromagnetic", "kind_of_order_is_decided_in_this_method": false, "net_moment_μB_per_formula_unit": 4.0, "formation_energy_with_spin_orbit_eV_per_atom": -2.069, "band_gap_with_spin_orbit_eV": 1.47, "dimensions_of_bonding": 3, "is_polar": false, "nearest_neighbours_Å": {"H–C": 1.1, "P–O": 1.52, "Pu–O": 2.29}, "neighbours": {"Pu": "8 O (4 at 2.29, 2 at 2.39 and 2 at 2.50 Å)", "H1 and H2": "1 C at 1.10 Å", "C": "2 H at 1.10 Å (107° apart) and 2 P at 1.79 Å (P–C–P 124°)", "P": "3 O (1 at 1.52, 1 at 1.53 and 1 at 1.56 Å) and 1 C at 1.79 Å", "O1 and O2": "1 P at 1.52 to 1.53 Å and 1 Pu at 2.29 Å", "O3": "1 P at 1.56 Å and 2 Pu at 2.39 and 2.50 Å"}, "lowest_mixture_of_other_formulas": [{"formula": "PuP3O9", "space_group": "C222_1", "share_of_atoms": 0.433, "formation_energy_eV_per_atom": -2.634, "structure_is_by_analogy": true}, {"formula": "PuPO4", "space_group": "P2_1/c", "share_of_atoms": 0.3, "formation_energy_eV_per_atom": -3.099, "structure_is_from": "the Materials Project"}, {"formula": "CH4", "space_group": "I-43m", "share_of_atoms": 0.208, "formation_energy_eV_per_atom": -0.259, "structure_is_from": "the Materials Project"}, {"formula": "C", "share_of_atoms": 0.042}, {"formula": "P", "share_of_atoms": 0.017}], "energy_above_that_mixture_meV_per_atom": 67}, "measured": ["Measured: volume 12.05 Å³/atom (100 K, diffraction)."], "structure": {"cell": {"a": 8.258, "b": 13.754, "c": 5.399, "beta": 113.79}, "sites": [["Pu", "4g", 0, 0.2305, 0], ["H", "4i", 0.0942, 0, 0.7581], ["H", "4i", 0.3181, 0, 0.9844], ["C", "4i", 0.2296, 0, 0.7691], ["P", "8j", 0.2429, 0.3846, 0.3641], ["O", "8j", 0.0482, 0.3602, 0.2862], ["O", "8j", 0.1434, 0.12, 0.3329], ["O", "8j", 0.2015, 0.1922, 0.7982]], "relaxed_in": "r²SCAN", "before_relaxation": {"source": "a calculated one from the Materials Project", "space_group": "C2/m", "cell": {"a": 8.504, "b": 13.84, "c": 5.42, "beta": 113.66}, "sites": [["Pu", "4g", 0, 0.2334, 0], ["H", "4i", 0.0972, 0, 0.7619], ["H", "4i", 0.3177, 0, 0.9776], ["C", "4i", 0.2274, 0, 0.7644], ["P", "8j", 0.2491, 0.3835, 0.3678], ["O", "8j", 0.0583, 0.359, 0.2942], ["O", "8j", 0.1386, 0.1218, 0.3292], ["O", "8j", 0.1999, 0.1914, 0.8019]]}}, "notes_on_the_results": {"notes": ["Through its 8 O, Pu shares edges with 2 Pu and 2 P, and corners with 4 P. Through its 1 C and 3 O, P shares an edge with 1 Pu, and corners with 2 Pu and 1 P (P–C–P 124°).", "The formation energy is relative to distorted δ-Pu (not its usual form, antiferromagnetic in r²SCAN, unlike the real metal), H₂ molecules, graphite, black P (measured enthalpies usually start from red P or else from white P, which lies higher) and O₂ molecules.", "Another structure of this formula, one from the Materials Project in space group C2/m too, with much the same sites, lies 7 meV per atom above the crystal.", "The magnetic order is undecided, since the lowest states are too close to rank with confidence.", "The gap depends on the order: in r²SCAN and on the same k-points, another state, with opposed spins and no net moment, has a gap that is 0.13 eV wider.", "A distortion to a lower symmetry strains the crystal by up to 1.0% and shifts atoms by up to 0.06 Å, which is averaged out in the structure that is given. Before that averaging, Pu has 8 O at 2.28 to 2.51 Å.", "The band gap is indirect, from Γ to the zone-boundary point k = (0.5, 0.5, −0.5). Both edges of the gap belong to the majority spin. The least direct gap within one spin lies at Γ. r²SCAN puts the filled 5f levels of plutonium too high and the empty ones too low, so the real gap may be much wider than r²SCAN's, as it was by 1.5 to 2 eV in our tests of three dioxides. Here k is in the reciprocal axes of the conventional cell."]}, "run_times": {"relaxation_and_ground_state": ["The learned potential PET-OMat, first guess at the structure, which DFT may not use (24 atoms): 12 s on 4 vCPUs (AMD EPYC).", "r²SCAN single point, 26 runs (spin-polarised): from 15 s (24 atoms, 45 k-points, light settings) to 8.7 min (48 atoms, 100 k-points) on 16 vCPUs, summing to 32 min.", "r²SCAN relaxation, 2 runs (spin-polarised): 2.3 min (24 atoms, 45 k-points, 8 steps) and 3.6 min (48 atoms, 18 k-points, 9 steps) on 16 vCPUs.", "r²SCAN single point with band energies, 3 runs (24 atoms, spin-polarised): from 35 s (36 k-points, bands at 20 k-points) to 2.0 min (175 k-points, bands at 151 k-points) on 16 vCPUs (AMD EPYC), summing to 4.3 min.", "r²SCAN+SOC single point with band energies (24 atoms, 36 k-points, bands at 20 k-points): 3.6 min on 16 vCPUs (AMD EPYC).", "Together these used 12 vCPU-hours."]}}